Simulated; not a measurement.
{"formula": "Sr3SnRuO7", "space_group": "I4mm", "property": "Mössbauer parameters", "of": {"nucleus": "119Sn"}, "method": {"name": "r²SCAN", "program": "dft", "known_error": "In our tests its isomer shifts missed 27 measured ones by 0.12 mm/s on average, and its splittings were typically a quarter off, and too large for tin(II)."}, "notes": ["The parameters are for atoms at rest. Velocities are for the γ ray of 23.87 keV. The splitting has the sign of eQVzz, for the excited level's tabulated quadrupole moment Q of −132 mb (Stone, IAEA, INDC(NDS)-0833, 2021).", "The hyperfine field rests on the calculated magnetic order, leaves out its orbital and dipolar parts, and isn't given as a value. At Sb in Pd₂MnSb it was 15% too large (Phys. Rev. C 13, OSTI 7362589).", "The isomer shift is against CaSnO₃ or SnO₂, from the density at the nucleus by a straight line that is fitted to the measured shifts of 27 sites. How well it ranks similar crystals hasn't been tested.", "Spin–orbit coupling is left out, which can move the gradients at and beside Sn. In our tests it moved some heavy elements' by next to nothing, and Bi's in Bi₂Se₃ by over half.", "The gradients are those of the magnetic state, whose order, uneven filling of the orbitals or slight distortion can give a site a gradient or an asymmetry that the structure's symmetry forbids.", "The remaining notes are on the crystal's structure and ground state.", "Without a U, r²SCAN can turn an insulating oxide or halide with moments into a metal.", "The magnetic orders were compared without spin–orbit coupling, which is strong on Ru, and can change which is lowest.", "r²SCAN can give a metal moments that are too large, or that the real one lacks, and can choose the wrong order."], "caution": "The crystal's structure or ground state is in some doubt; see the notes after the results.", "structure": {"cell": {"a": 3.982, "c": 20.671}, "sites": [["Sr", "2a", 0, 0, 0], ["Sr", "2a", 0, 0, 0.1806], ["Sr", "2a", 0, 0, 0.3709], ["Sn", "2a", 0, 0, 0.7823], ["Ru", "2a", 0, 0, 0.5844], ["O", "2a", 0, 0, 0.4879], ["O", "2a", 0, 0, 0.6823], ["O", "2a", 0, 0, 0.8823], ["O", "4b", 0, 0.5, 0.086], ["O", "4b", 0, 0.5, 0.2804]], "relaxed_in": "r²SCAN", "starting_structure": "a calculated one, made by putting other elements into a structure from the Materials Project or the Crystallography Open Database and relaxing it with the learned potential PET-OMat"}, "values": {"sites": {"Sn": {"isomer_shift_mm_per_s": -0.03, "quadrupole_splitting_mm_per_s": -0.2, "Vzz_1e21_V_per_m2": 2.45, "asymmetry": 0, "Vzz_axis": "along c (towards a neighbouring O)", "contact_hyperfine_field_T": null}}}, "ground_state": {"method": "r²SCAN", "program": "dft", "energy_above_hull_meV_per_atom": 32, "magnetic_order": "ferromagnetic", "kind_of_order_is_decided_in_this_method": false}, "notes_on_the_results": {"notes": ["At Sn the calculation gives a contact hyperfine field of −0.1 T, counted as positive along the crystal's net spin moment.", "By Löwdin's projections, Sn's valence shell holds 0.71 s and 1.52 p electrons, of which the p orbital along the axis of Vzz holds 0.51 electrons, and the two across it 0.51 each on average. These counts move charge from anions to cations, so they compare only between sites with like neighbours, and to about 0.03 electron. In our tests an imbalance of under 0.2 electron followed the gradient poorly. In a few test crystals an s electron was worth about +3.6 mm/s of shift, and a p electron −0.4.", "The remaining notes are on the crystal's structure and ground state.", "The magnetic order is undecided, since the lowest states are too close to rank with confidence."]}, "run_times": {"this_property": ["r²SCAN single point with electric field gradients, 2 runs (12 atoms, spin-polarised): 29 s (675 k-points) and 48 s (1,152 k-points) on 16 vCPUs (AMD EPYC).", "r²SCAN single point (12 atoms, 1,600 k-points, spin-polarised): 71 s on 16 vCPUs (AMD EPYC).", "Together these used 39 vCPU-minutes."]}}